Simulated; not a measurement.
{"subject": "A step of wet etching: the Si–N bond of SiF₂–NH in the ring SiF₂NH(SiH₂NH)₂, attacked in water by H₃O⁺ (hydrolysis), with 3 further water molecules", "context": "The cluster is a free molecule that stands for one site of silicon nitride, with no lattice to hold it. The etchant is met in acid baths. Clusters and etchants are crossed systematically, so this needn't be a workable etch, and one step's rate isn't a film's etch rate.", "cluster_smiles": "F[Si:1]1(F)N[SiH2]N[SiH2][NH:2]1", "etchant_smiles": "[OH3+:3]", "numbered_atoms": "1 is the centre, 2 leaves it, and 3 or an atom like it attacks. Protons on N, O, S and halogens are free to move, so the names are of the starting forms.", "total_charge": 1, "method": {"search": "A learned potential (OrbMol-v2), with a correction for the solvent that we fitted to DFT, searched at random for the complexes, intermediates and saddles, with protons passing directly or by way of the other molecules. It kept only paths on which the named etchant breaks the named bond, though a water may bind the centre too, and which leave the cluster's other bonds whole. So an attack by another of the molecules, on another bond or on a capping group may be faster. Most of that search ran on a quicker network that we taught to copy the potential, which then refined the lowest. All structures are closed shells, so no path by way of radicals, or of the solid's own electrons and holes, was searched.", "structures_and_vibrations": "B3LYP-D4 in PySCF, in a C-PCM continuum of water with SMD's radii (but at least 2 Å for metals), then converged the lowest candidates, followed each saddle downhill to both its ends by relaxations in short steps, and gave the vibrations, by differences of its forces. Its basis is def2-SVP on H to F, and def2-TZVP on heavier atoms without the main groups' f functions, with diffuse functions on N, chalcogens and halogens. Every structure, vibration and energy here is from DFT or beyond. ", "energies": "Final energies are single points by PySCF, in the def2-TZVPD basis with density fitting, in SMD's continuum of water at 25 °C, with SMD18's radii for Br and I and at least 2 Å for each metal. Elements past Kr have def2's scalar-relativistic core potentials, and there is no other relativity, no spin–orbit coupling and no counterpoise correction. The second continuum is C-PCM, with 1.2 times the van der Waals radii (1.32 Å for H, and at least 2.4 Å for metals) and no surface tensions. The values in a vacuum are on the same structures. There most ions with two or more negative charges don't bind their last electrons, which only the basis holds in. CCSD(T) is a composite estimate of its basis limit in a vacuum, with ωB97M-V's solvation energy added: Hartree–Fock in quadruple zeta, MP2's correlation extrapolated from triple and quadruple zeta (both by PySCF), and Psi4's DLPNO-CCSD(T) less its local MP2 in triple zeta, with its normal cut-offs, but for a tight one on pairs and looser ones on triples. The bases are jun-cc-pV(n+d)Z for H, B to F and Al to Cl, cc-pwCVnZ for the d block, and aug-cc-pwCVnZ less its highest diffuse shell for the heavier p block, with core potentials from Cu on. The d block's outer cores and the heavier p block's d shells are correlated, and other cores are frozen. On 14 small reactions of ours, the local approximation was 0.014 eV (0.6% of their mean size) from canonical CCSD(T) on average, and at most 0.04 eV (3%), and bound every complex a little too weakly.", "charges_and_bond_orders": "Charges, Wiberg's bond orders (both in intrinsic atomic orbitals) and frontier levels are ωB97M-V's in SMD. Atoms are numbered by their lines in that point's own structure, and angles are in degrees.", "free_energies": "A free energy adds to each method's energy the zero-point and thermal terms of a rigid rotor and harmonic oscillator, with Grimme's free-rotor entropy for soft modes, at 1 mol/L. Each state is the lowest arrangement that was found for it, with no symmetry number or entropy of conformers, so values are for one bond. Changes of conformer and of hydrogen bonds, the moves of protons away from an intermediate's centre or within the reactants' and products' complexes, and a metal's uptake of water are all taken to be fast.", "barriers_and_rates": "The barrier is the largest rise in free energy along the path, from the separate reactants, their complex, or any intermediate that is reached before that rise's top. B3LYP-D4, with estimated thermal terms, judges which minima off the path are so reached. But where such a minimum seemed deep enough to raise the barrier, and its way in lay within about 30 kJ/mol of that top, ωB97M-V at 25 °C settles it for all methods. Every method's barrier is along the path that is lowest by ωB97M-V, which needn't be its own lowest. Rates are Eyring's, with no tunnelling or recrossing. The continuum is that of pure water at 25 °C at every temperature, which is a rough stand-in for a hot or concentrated bath, and its own entropy is counted in the energy. Bringing molecules together costs a gas's entropy here, so a barrier from the separate reactants probably grows too fast with temperature, by roughly 15 kJ/mol in 100 K, and these rates give no reliable activation energy."}, "known_errors": "These calculations missed their check against measurements, in every method. On 31 measured rates of molecules in water, ωB97M-V's barriers are 13 kJ/mol (17%) off on average, which is over a hundredfold in rate. It orders 49 of 53 clearly different pairs of molecules' rates rightly, but its differences are about as far off as the measured ones are large. Against 19 etch rates of Si, Ge and their compounds, each taken as one site's barrier, it's 27 kJ/mol (30%) off, and orders only 16 of 21 clear pairs rightly, so it doesn't predict selectivities. Its 22 activation energies are 30 kJ/mol (51%) too low on average. No molecule tested an oxidation, fluoride's attack on Si, or any bond of Si or Ge but Si–O, and nothing tested HfO₂, ZrO₂, a low-k film or any III–V compound but AlN. For Si–N bonds, ωB97M-V's barriers are 38 kJ/mol (40%) too low on average against six etch rates of silicon nitride, and they wrongly make it faster than silica in dilute HF. Water's own path also runs in such a bath, so a barrier above water's doesn't mean that this etchant slows the step. In our own tests, three new searches in place of the one, with an earlier and less thorough way of following them up, moved 102 barriers by 4 kJ/mol (6%) on average, 13 of them by over 10, and by at most 26. Converging and vibrating the structures again in a triple-zeta basis on every atom moved 21 smaller cases' barriers by 1.2 kJ/mol (1.4%) on average, and by at most 4. The forces leave out the grid's response. Adding it, on a finer grid, moved 34 structures' free energies by 0.3 kJ/mol on average (0.4% of a typical barrier), and by at most 3.", "separate_reactants": {"about": "The zero of every level is the cluster alone at 1 mol/L, and the etchant together with its waters at 1 mol/L, each in the continuum.", "cluster": {"centre": "Si2", "centre's_charge": 1.97, "centre's_neighbours": [{"atoms": "Si2–N8", "group": "NH(Si), which leaves", "length_ang": 1.686, "bond_order": 0.83, "charge": -1.22, "hydrogen_bonds_accepted": 0}, {"atoms": "Si2–F1", "group": "F", "length_ang": 1.616, "bond_order": 0.62, "charge": -0.58, "hydrogen_bonds_accepted": 0, "angle_from_the_leaving_atom": 112}, {"atoms": "Si2–F3", "group": "F", "length_ang": 1.614, "bond_order": 0.63, "charge": -0.58, "hydrogen_bonds_accepted": 0, "angle_from_the_leaving_atom": 110}, {"atoms": "Si2–N4", "group": "NH(Si)", "length_ang": 1.685, "bond_order": 0.83, "charge": -1.22, "hydrogen_bonds_accepted": 0, "angle_from_the_leaving_atom": 111}], "highest_filled_eV": -9.753, "lowest_empty_eV": 0.739, "imaginary_modes_counted_as_real_per_cm": ["31i", "10i"]}, "etchant_with_its_waters": {"molecules": "H₃O⁺ + 3 H₂O", "highest_filled_eV": -12.24, "imaginary_modes_counted_as_real_per_cm": ["30i"]}}, "mechanism": "associative: the centre takes a new group, and the bond breaks afterwards", "lowest_path_found": [{"point": "the reactants' complex", "molecules": "Si₃H₇N₃F₂ + H₃O⁺ + 3 H₂O", "free_energy_at_25_C_kJ_per_mol": {"ωB97M-V": 41.5, "PBE0-D3(BJ)": 32.6, "r²SCAN-D4": 34.3, "LC-ωPBE-D3(BJ)": 39.2, "ωB97M-V in C-PCM": 44.0}, "energy_without_thermal_terms_by_ωB97M-V_kJ_per_mol": -29.2, "centre": "Si2", "centre's_charge": 1.96, "centre's_neighbours": [{"atoms": "Si2–N8", "group": "NH(Si), which leaves", "length_ang": 1.697, "bond_order": 0.81, "charge": -1.2, "hydrogen_bonds_accepted": 1}, {"atoms": "Si2–F1", "group": "F", "length_ang": 1.616, "bond_order": 0.62, "charge": -0.57, "hydrogen_bonds_accepted": 1, "angle_from_the_leaving_atom": 112}, {"atoms": "Si2–F3", "group": "F", "length_ang": 1.608, "bond_order": 0.64, "charge": -0.57, "hydrogen_bonds_accepted": 0, "angle_from_the_leaving_atom": 110}, {"atoms": "Si2–N4", "group": "NH(Si)", "length_ang": 1.681, "bond_order": 0.84, "charge": -1.21, "hydrogen_bonds_accepted": 0, "angle_from_the_leaving_atom": 111}]}, {"point": "saddle 1", "what": "Between the two ends of its descents, Si2–O12 forms.", "unstable_mode_per_cm": "99i", "that_mode_mostly_changes": ["Si2–O12"], "free_energy_at_25_C_kJ_per_mol": {"ωB97M-V": 57.6, "PBE0-D3(BJ)": 63.9, "r²SCAN-D4": 64.4, "LC-ωPBE-D3(BJ)": 60.3, "ωB97M-V in C-PCM": 51.0}, "energy_without_thermal_terms_by_ωB97M-V_kJ_per_mol": -16.8, "centre": "Si2", "centre's_charge": 1.94, "centre's_neighbours": [{"atoms": "Si2–N8", "group": "NH(Si), which leaves", "length_ang": 1.714, "bond_order": 0.74, "charge": -1.2, "hydrogen_bonds_accepted": 0}, {"atoms": "Si2–F1", "group": "F", "length_ang": 1.611, "bond_order": 0.64, "charge": -0.57, "hydrogen_bonds_accepted": 0, "angle_from_the_leaving_atom": 115}, {"atoms": "Si2–F3", "group": "F", "length_ang": 1.64, "bond_order": 0.58, "charge": -0.61, "hydrogen_bonds_accepted": 0, "angle_from_the_leaving_atom": 106}, {"atoms": "Si2–N4", "group": "NH(Si)", "length_ang": 1.71, "bond_order": 0.77, "charge": -1.19, "hydrogen_bonds_accepted": 0, "angle_from_the_leaving_atom": 111}, {"atoms": "Si2–O12", "group": "OH₂", "length_ang": 2.31, "bond_order": 0.18, "charge": -0.74, "hydrogen_bonds_accepted": 0, "angle_from_the_leaving_atom": 84}]}, {"point": "intermediate 1", "what": "an adduct", "molecules": "Si₃H₁₀N₃OF₂⁺ + 3 H₂O", "free_energy_at_25_C_kJ_per_mol": {"ωB97M-V": 44.6, "PBE0-D3(BJ)": 48.1, "r²SCAN-D4": 41.8, "LC-ωPBE-D3(BJ)": 44.5, "ωB97M-V in C-PCM": 44.2}, "energy_without_thermal_terms_by_ωB97M-V_kJ_per_mol": -32.8, "centre": "Si2", "centre's_charge": 1.9, "centre's_neighbours": [{"atoms": "Si2–N8", "group": "NH(Si), which leaves", "length_ang": 1.741, "bond_order": 0.72, "charge": -1.18, "hydrogen_bonds_accepted": 0}, {"atoms": "Si2–F1", "group": "F", "length_ang": 1.675, "bond_order": 0.53, "charge": -0.63, "hydrogen_bonds_accepted": 0, "angle_from_the_leaving_atom": 96}, {"atoms": "Si2–F3", "group": "F", "length_ang": 1.766, "bond_order": 0.4, "charge": -0.61, "hydrogen_bonds_accepted": 1, "angle_from_the_leaving_atom": 87}, {"atoms": "Si2–N4", "group": "NH(Si)", "length_ang": 1.741, "bond_order": 0.72, "charge": -1.18, "hydrogen_bonds_accepted": 0, "angle_from_the_leaving_atom": 115}, {"atoms": "Si2–O9", "group": "OH₂", "length_ang": 1.724, "bond_order": 0.58, "charge": -0.72, "hydrogen_bonds_accepted": 0, "angle_from_the_leaving_atom": 122}], "imaginary_modes_counted_as_real_per_cm": ["32i"]}, {"point": "saddle 2", "what": "Between the two ends of its descents, H20 moves from O9 to O12.", "unstable_mode_per_cm": "439i", "that_mode_mostly_changes": ["O9–H20", "O12–H20"], "free_energy_at_25_C_kJ_per_mol": {"ωB97M-V": 46.2, "PBE0-D3(BJ)": 47.7, "r²SCAN-D4": 40.0, "LC-ωPBE-D3(BJ)": 44.8, "ωB97M-V in C-PCM": 47.4}, "energy_without_thermal_terms_by_ωB97M-V_kJ_per_mol": -28.9, "note": "By ωB97M-V, with the thermal terms, it lies under a neighbouring minimum, and so is no barrier from that side.", "centre": "Si2", "centre's_charge": 1.89, "centre's_neighbours": [{"atoms": "Si2–N8", "group": "NH(Si), which leaves", "length_ang": 1.746, "bond_order": 0.71, "charge": -1.18, "hydrogen_bonds_accepted": 0}, {"atoms": "Si2–F1", "group": "F", "length_ang": 1.683, "bond_order": 0.53, "charge": -0.64, "hydrogen_bonds_accepted": 0, "angle_from_the_leaving_atom": 95}, {"atoms": "Si2–F3", "group": "F", "length_ang": 1.789, "bond_order": 0.38, "charge": -0.61, "hydrogen_bonds_accepted": 1, "angle_from_the_leaving_atom": 86}, {"atoms": "Si2–N4", "group": "NH(Si)", "length_ang": 1.745, "bond_order": 0.71, "charge": -1.18, "hydrogen_bonds_accepted": 0, "angle_from_the_leaving_atom": 114}, {"atoms": "Si2–O9", "group": "OH", "length_ang": 1.696, "bond_order": 0.64, "charge": -0.78, "hydrogen_bonds_accepted": 1, "angle_from_the_leaving_atom": 122}], "other_changing_bonds": [{"atoms": "O9–H20", "length_ang": 1.231, "bond_order": 0.39}, {"atoms": "O12–H20", "length_ang": 1.182, "bond_order": 0.44}]}, {"point": "intermediate 2", "what": "an adduct", "molecules": "Si₃H₉N₃OF₂ + H₃O⁺ + 2 H₂O", "free_energy_at_25_C_kJ_per_mol": {"ωB97M-V": 47.5, "PBE0-D3(BJ)": 47.7, "r²SCAN-D4": 42.5, "LC-ωPBE-D3(BJ)": 47.3, "ωB97M-V in C-PCM": 52.4}, "energy_without_thermal_terms_by_ωB97M-V_kJ_per_mol": -45.9, "centre": "Si2", "centre's_charge": 1.88, "centre's_neighbours": [{"atoms": "Si2–N8", "group": "NH(Si), which leaves", "length_ang": 1.743, "bond_order": 0.72, "charge": -1.18, "hydrogen_bonds_accepted": 0}, {"atoms": "Si2–F1", "group": "F", "length_ang": 1.793, "bond_order": 0.38, "charge": -0.61, "hydrogen_bonds_accepted": 1, "angle_from_the_leaving_atom": 86}, {"atoms": "Si2–F3", "group": "F", "length_ang": 1.688, "bond_order": 0.52, "charge": -0.64, "hydrogen_bonds_accepted": 0, "angle_from_the_leaving_atom": 95}, {"atoms": "Si2–N4", "group": "NH(Si)", "length_ang": 1.765, "bond_order": 0.68, "charge": -1.17, "hydrogen_bonds_accepted": 1, "angle_from_the_leaving_atom": 114}, {"atoms": "Si2–O12", "group": "OH", "length_ang": 1.687, "bond_order": 0.68, "charge": -0.85, "hydrogen_bonds_accepted": 1, "angle_from_the_leaving_atom": 124}]}, {"point": "saddle 3", "what": "Between the two ends of its descents, H25 moves from O11 to O9 and H27 moves from O9 to N8.", "unstable_mode_per_cm": "922i", "that_mode_mostly_changes": ["N8–H27", "O9–H27"], "free_energy_at_25_C_kJ_per_mol": {"ωB97M-V": 58.4, "PBE0-D3(BJ)": 54.6, "r²SCAN-D4": 49.0, "LC-ωPBE-D3(BJ)": 53.5, "ωB97M-V in C-PCM": 61.2}, "energy_without_thermal_terms_by_ωB97M-V_kJ_per_mol": -18.6, "centre": "Si2", "centre's_charge": 1.89, "centre's_neighbours": [{"atoms": "Si2–N8", "group": "NH(Si), which leaves", "length_ang": 1.823, "bond_order": 0.57, "charge": -1.08, "hydrogen_bonds_accepted": 1}, {"atoms": "Si2–F1", "group": "F", "length_ang": 1.716, "bond_order": 0.49, "charge": -0.61, "hydrogen_bonds_accepted": 1, "angle_from_the_leaving_atom": 91}, {"atoms": "Si2–F3", "group": "F", "length_ang": 1.741, "bond_order": 0.43, "charge": -0.63, "hydrogen_bonds_accepted": 0, "angle_from_the_leaving_atom": 85}, {"atoms": "Si2–N4", "group": "NH(Si)", "length_ang": 1.737, "bond_order": 0.73, "charge": -1.18, "hydrogen_bonds_accepted": 0, "angle_from_the_leaving_atom": 113}, {"atoms": "Si2–O12", "group": "OH", "length_ang": 1.656, "bond_order": 0.76, "charge": -0.89, "hydrogen_bonds_accepted": 0, "angle_from_the_leaving_atom": 119}], "other_changing_bonds": [{"atoms": "N8–H27", "length_ang": 1.319, "bond_order": 0.4}, {"atoms": "O9–H25", "length_ang": 1.027, "bond_order": 0.65}, {"atoms": "O9–H27", "length_ang": 1.203, "bond_order": 0.43}, {"atoms": "O11–H25", "length_ang": 1.542, "bond_order": 0.18}]}, {"point": "intermediate 3", "what": "an adduct", "molecules": "Si₃H₉N₃OF₂ + H₃O⁺ + 2 H₂O", "free_energy_at_25_C_kJ_per_mol": {"ωB97M-V": 19.3, "PBE0-D3(BJ)": 17.1, "r²SCAN-D4": 15.4, "LC-ωPBE-D3(BJ)": 16.2, "ωB97M-V in C-PCM": 28.2}, "energy_without_thermal_terms_by_ωB97M-V_kJ_per_mol": -63.5, "note": "It's the same molecule as intermediate 4, but for its conformer and any protons away from the centre, with a like group named as the one that leaves. So no saddle need be crossed between them.", "centre": "Si2", "centre's_charge": 1.91, "centre's_neighbours": [{"atoms": "Si2–N8", "group": "NH₂(Si), which leaves", "length_ang": 1.989, "bond_order": 0.42, "charge": -0.95, "hydrogen_bonds_accepted": 0}, {"atoms": "Si2–F1", "group": "F", "length_ang": 1.641, "bond_order": 0.58, "charge": -0.6, "hydrogen_bonds_accepted": 0, "angle_from_the_leaving_atom": 85}, {"atoms": "Si2–F3", "group": "F", "length_ang": 1.692, "bond_order": 0.53, "charge": -0.64, "hydrogen_bonds_accepted": 0, "angle_from_the_leaving_atom": 173}, {"atoms": "Si2–N4", "group": "NH(Si)", "length_ang": 1.72, "bond_order": 0.78, "charge": -1.2, "hydrogen_bonds_accepted": 0, "angle_from_the_leaving_atom": 93}, {"atoms": "Si2–O11", "group": "OH", "length_ang": 1.688, "bond_order": 0.66, "charge": -0.86, "hydrogen_bonds_accepted": 1, "angle_from_the_leaving_atom": 86}]}, {"point": "intermediate 4", "what": "an adduct", "molecules": "Si₃H₉N₃OF₂ + H₃O⁺ + 2 H₂O", "energy_without_thermal_terms_by_ωB97M-V_kJ_per_mol": -61.3, "note": "It's the same molecule as intermediate 3, but for its conformer and any protons away from the centre, with a like group named as the one that leaves. So no saddle need be crossed between them.", "centre": "Si2", "centre's_charge": 1.92, "centre's_neighbours": [{"atoms": "Si2–N8", "group": "NH(Si), which leaves", "length_ang": 1.752, "bond_order": 0.71, "charge": -1.18, "hydrogen_bonds_accepted": 1}, {"atoms": "Si2–F1", "group": "F", "length_ang": 1.68, "bond_order": 0.54, "charge": -0.63, "hydrogen_bonds_accepted": 0, "angle_from_the_leaving_atom": 94}, {"atoms": "Si2–F3", "group": "F", "length_ang": 1.634, "bond_order": 0.59, "charge": -0.59, "hydrogen_bonds_accepted": 0, "angle_from_the_leaving_atom": 118}, {"atoms": "Si2–N4", "group": "NH₂(Si)", "length_ang": 2.014, "bond_order": 0.4, "charge": -0.94, "hydrogen_bonds_accepted": 0, "angle_from_the_leaving_atom": 91}, {"atoms": "Si2–O9", "group": "OH", "length_ang": 1.668, "bond_order": 0.72, "charge": -0.88, "hydrogen_bonds_accepted": 1, "angle_from_the_leaving_atom": 122}]}, {"point": "saddle 4", "what": "Between the two ends of its descents, H24 moves from O10 to N8.", "unstable_mode_per_cm": "915i", "that_mode_mostly_changes": ["N8–H24", "O10–H24"], "free_energy_at_25_C_kJ_per_mol": {"ωB97M-V": 25.1, "PBE0-D3(BJ)": 18.8, "r²SCAN-D4": 15.6, "LC-ωPBE-D3(BJ)": 18.6, "ωB97M-V in C-PCM": 26.0}, "energy_without_thermal_terms_by_ωB97M-V_kJ_per_mol": -46.2, "note": "By ωB97M-V, with the thermal terms, it lies under a neighbouring minimum, and so is no barrier from that side.", "centre": "Si2", "centre's_charge": 1.93, "centre's_neighbours": [{"atoms": "Si2–N8", "group": "NH(Si), which leaves", "length_ang": 1.791, "bond_order": 0.62, "charge": -1.09, "hydrogen_bonds_accepted": 1}, {"atoms": "Si2–F1", "group": "F", "length_ang": 1.681, "bond_order": 0.54, "charge": -0.63, "hydrogen_bonds_accepted": 0, "angle_from_the_leaving_atom": 93}, {"atoms": "Si2–F3", "group": "F", "length_ang": 1.633, "bond_order": 0.61, "charge": -0.59, "hydrogen_bonds_accepted": 0, "angle_from_the_leaving_atom": 115}, {"atoms": "Si2–N4", "group": "NH₂(Si)", "length_ang": 1.98, "bond_order": 0.43, "charge": -0.95, "hydrogen_bonds_accepted": 0, "angle_from_the_leaving_atom": 91}, {"atoms": "Si2–O9", "group": "OH", "length_ang": 1.651, "bond_order": 0.75, "charge": -0.9, "hydrogen_bonds_accepted": 0, "angle_from_the_leaving_atom": 120}], "other_changing_bonds": [{"atoms": "N8–H24", "length_ang": 1.31, "bond_order": 0.41}, {"atoms": "O10–H24", "length_ang": 1.209, "bond_order": 0.43}], "other_imaginary_modes_counted_as_real_per_cm": ["29i"]}, {"point": "intermediate 5", "what": "an adduct", "molecules": "Si₃H₁₀N₃OF₂⁺ + 3 H₂O", "free_energy_at_25_C_kJ_per_mol": {"ωB97M-V": 16.2, "PBE0-D3(BJ)": 15.7, "r²SCAN-D4": 13.3, "LC-ωPBE-D3(BJ)": 14.4, "ωB97M-V in C-PCM": 17.0}, "energy_without_thermal_terms_by_ωB97M-V_kJ_per_mol": -68.3, "centre": "Si2", "centre's_charge": 1.94, "centre's_neighbours": [{"atoms": "Si2–N8", "group": "NH₂(Si), which leaves", "length_ang": 1.998, "bond_order": 0.43, "charge": -0.95, "hydrogen_bonds_accepted": 0}, {"atoms": "Si2–F1", "group": "F", "length_ang": 1.633, "bond_order": 0.59, "charge": -0.58, "hydrogen_bonds_accepted": 0, "angle_from_the_leaving_atom": 85}, {"atoms": "Si2–F3", "group": "F", "length_ang": 1.667, "bond_order": 0.55, "charge": -0.63, "hydrogen_bonds_accepted": 0, "angle_from_the_leaving_atom": 175}, {"atoms": "Si2–N4", "group": "NH₂(Si)", "length_ang": 1.84, "bond_order": 0.56, "charge": -0.98, "hydrogen_bonds_accepted": 0, "angle_from_the_leaving_atom": 89}, {"atoms": "Si2–O9", "group": "OH", "length_ang": 1.624, "bond_order": 0.82, "charge": -0.9, "hydrogen_bonds_accepted": 0, "angle_from_the_leaving_atom": 92}]}, {"point": "saddle 5", "what": "Between the two ends of its descents, Si2–O10 forms.", "unstable_mode_per_cm": "83i", "that_mode_mostly_changes": ["Si2–O10"], "free_energy_at_25_C_kJ_per_mol": {"ωB97M-V": 27.2, "PBE0-D3(BJ)": 33.2, "r²SCAN-D4": 28.2, "LC-ωPBE-D3(BJ)": 26.9, "ωB97M-V in C-PCM": 27.1}, "energy_without_thermal_terms_by_ωB97M-V_kJ_per_mol": -55.2, "centre": "Si2", "centre's_charge": 1.93, "centre's_neighbours": [{"atoms": "Si2–N8", "group": "NH₂(Si), which leaves", "length_ang": 1.836, "bond_order": 0.55, "charge": -0.98, "hydrogen_bonds_accepted": 0}, {"atoms": "Si2–F1", "group": "F", "length_ang": 1.645, "bond_order": 0.57, "charge": -0.58, "hydrogen_bonds_accepted": 0, "angle_from_the_leaving_atom": 103}, {"atoms": "Si2–F3", "group": "F", "length_ang": 1.664, "bond_order": 0.57, "charge": -0.61, "hydrogen_bonds_accepted": 0, "angle_from_the_leaving_atom": 95}, {"atoms": "Si2–N4", "group": "NH₂(Si)", "length_ang": 1.938, "bond_order": 0.47, "charge": -0.95, "hydrogen_bonds_accepted": 0, "angle_from_the_leaving_atom": 93}, {"atoms": "Si2–O10", "group": "OH₂", "length_ang": 2.893, "bond_order": 0.06, "charge": -0.77, "hydrogen_bonds_accepted": 1, "angle_from_the_leaving_atom": 163}, {"atoms": "Si2–O11", "group": "OH", "length_ang": 1.66, "bond_order": 0.73, "charge": -0.87, "hydrogen_bonds_accepted": 1, "angle_from_the_leaving_atom": 111}]}, {"point": "intermediate 6", "what": "an adduct", "molecules": "Si₃H₁₂N₃O₂F₂⁺ + 2 H₂O", "free_energy_at_25_C_kJ_per_mol": {"ωB97M-V": -27.8, "PBE0-D3(BJ)": -19.8, "r²SCAN-D4": -26.2, "LC-ωPBE-D3(BJ)": -31.7, "ωB97M-V in C-PCM": -29.5}, "energy_without_thermal_terms_by_ωB97M-V_kJ_per_mol": -114.4, "centre": "Si2", "centre's_charge": 1.89, "centre's_neighbours": [{"atoms": "Si2–N8", "group": "NH₂(Si), which leaves", "length_ang": 1.965, "bond_order": 0.45, "charge": -0.94, "hydrogen_bonds_accepted": 0}, {"atoms": "Si2–F1", "group": "F", "length_ang": 1.678, "bond_order": 0.54, "charge": -0.63, "hydrogen_bonds_accepted": 0, "angle_from_the_leaving_atom": 89}, {"atoms": "Si2–F3", "group": "F", "length_ang": 1.679, "bond_order": 0.53, "charge": -0.63, "hydrogen_bonds_accepted": 0, "angle_from_the_leaving_atom": 89}, {"atoms": "Si2–N4", "group": "NH₂(Si)", "length_ang": 1.974, "bond_order": 0.43, "charge": -0.94, "hydrogen_bonds_accepted": 0, "angle_from_the_leaving_atom": 89}, {"atoms": "Si2–O10", "group": "OH₂", "length_ang": 1.825, "bond_order": 0.46, "charge": -0.7, "hydrogen_bonds_accepted": 0, "angle_from_the_leaving_atom": 177}, {"atoms": "Si2–O11", "group": "OH", "length_ang": 1.707, "bond_order": 0.6, "charge": -0.91, "hydrogen_bonds_accepted": 0, "angle_from_the_leaving_atom": 91}], "imaginary_modes_counted_as_real_per_cm": ["44i"]}, {"point": "saddle 6", "what": "Between the two ends of its descents, H20 moves from O9 to O12 and H23 moves from O10 to O9.", "unstable_mode_per_cm": "478i", "that_mode_mostly_changes": ["O9–H20", "O12–H20"], "free_energy_at_25_C_kJ_per_mol": {"ωB97M-V": -0.8, "PBE0-D3(BJ)": -1.1, "r²SCAN-D4": -11.2, "LC-ωPBE-D3(BJ)": -7.1, "ωB97M-V in C-PCM": 2.3}, "energy_without_thermal_terms_by_ωB97M-V_kJ_per_mol": -92.0, "note": "By ωB97M-V, with the thermal terms, it lies under a neighbouring minimum, and so is no barrier from that side.", "centre": "Si2", "centre's_charge": 1.88, "centre's_neighbours": [{"atoms": "Si2–N8", "group": "NH₂(Si), which leaves", "length_ang": 2.014, "bond_order": 0.42, "charge": -0.94, "hydrogen_bonds_accepted": 0}, {"atoms": "Si2–F1", "group": "F", "length_ang": 1.689, "bond_order": 0.53, "charge": -0.63, "hydrogen_bonds_accepted": 0, "angle_from_the_leaving_atom": 87}, {"atoms": "Si2–F3", "group": "F", "length_ang": 1.695, "bond_order": 0.52, "charge": -0.64, "hydrogen_bonds_accepted": 0, "angle_from_the_leaving_atom": 85}, {"atoms": "Si2–N4", "group": "NH₂(Si)", "length_ang": 1.988, "bond_order": 0.42, "charge": -0.95, "hydrogen_bonds_accepted": 0, "angle_from_the_leaving_atom": 87}, {"atoms": "Si2–O10", "group": "OH", "length_ang": 1.737, "bond_order": 0.59, "charge": -0.87, "hydrogen_bonds_accepted": 1, "angle_from_the_leaving_atom": 176}, {"atoms": "Si2–O11", "group": "OH", "length_ang": 1.749, "bond_order": 0.55, "charge": -0.86, "hydrogen_bonds_accepted": 1, "angle_from_the_leaving_atom": 89}], "other_changing_bonds": [{"atoms": "O9–H20", "length_ang": 1.25, "bond_order": 0.38}, {"atoms": "O9–H23", "length_ang": 1.021, "bond_order": 0.67}, {"atoms": "O10–H23", "length_ang": 1.561, "bond_order": 0.17}, {"atoms": "O12–H20", "length_ang": 1.172, "bond_order": 0.45}]}, {"point": "intermediate 7", "what": "an adduct", "molecules": "Si₃H₁₁N₃O₂F₂ + H₃O⁺ + H₂O", "free_energy_at_25_C_kJ_per_mol": {"ωB97M-V": 3.6, "PBE0-D3(BJ)": 4.8, "r²SCAN-D4": -4.6, "LC-ωPBE-D3(BJ)": -1.7, "ωB97M-V in C-PCM": 8.5}, "energy_without_thermal_terms_by_ωB97M-V_kJ_per_mol": -93.2, "centre": "Si2", "centre's_charge": 1.88, "centre's_neighbours": [{"atoms": "Si2–N8", "group": "NH₂(Si), which leaves", "length_ang": 2.015, "bond_order": 0.42, "charge": -0.94, "hydrogen_bonds_accepted": 0}, {"atoms": "Si2–F1", "group": "F", "length_ang": 1.688, "bond_order": 0.53, "charge": -0.63, "hydrogen_bonds_accepted": 0, "angle_from_the_leaving_atom": 86}, {"atoms": "Si2–F3", "group": "F", "length_ang": 1.693, "bond_order": 0.52, "charge": -0.64, "hydrogen_bonds_accepted": 0, "angle_from_the_leaving_atom": 85}, {"atoms": "Si2–N4", "group": "NH₂(Si)", "length_ang": 1.989, "bond_order": 0.42, "charge": -0.95, "hydrogen_bonds_accepted": 0, "angle_from_the_leaving_atom": 87}, {"atoms": "Si2–O10", "group": "OH", "length_ang": 1.729, "bond_order": 0.61, "charge": -0.88, "hydrogen_bonds_accepted": 1, "angle_from_the_leaving_atom": 177}, {"atoms": "Si2–O11", "group": "OH", "length_ang": 1.761, "bond_order": 0.53, "charge": -0.84, "hydrogen_bonds_accepted": 1, "angle_from_the_leaving_atom": 89}]}, {"point": "saddle 7", "what": "Between the two ends of its descents, Si2–N8 breaks.", "unstable_mode_per_cm": "82i", "that_mode_mostly_changes": ["Si2–N8"], "free_energy_at_25_C_kJ_per_mol": {"ωB97M-V": 21.4, "PBE0-D3(BJ)": 26.3, "r²SCAN-D4": 13.7, "LC-ωPBE-D3(BJ)": 22.9, "ωB97M-V in C-PCM": 32.6}, "energy_without_thermal_terms_by_ωB97M-V_kJ_per_mol": -67.7, "centre": "Si2", "centre's_charge": 1.93, "centre's_neighbours": [{"atoms": "Si2–N8", "group": "NH₂(Si), which leaves", "length_ang": 2.776, "bond_order": 0.11, "charge": -1.01, "hydrogen_bonds_accepted": 0}, {"atoms": "Si2–F1", "group": "F", "length_ang": 1.67, "bond_order": 0.56, "charge": -0.62, "hydrogen_bonds_accepted": 0, "angle_from_the_leaving_atom": 80}, {"atoms": "Si2–F3", "group": "F", "length_ang": 1.653, "bond_order": 0.57, "charge": -0.6, "hydrogen_bonds_accepted": 0, "angle_from_the_leaving_atom": 73}, {"atoms": "Si2–N4", "group": "NH₂(Si)", "length_ang": 1.939, "bond_order": 0.46, "charge": -0.94, "hydrogen_bonds_accepted": 0, "angle_from_the_leaving_atom": 90}, {"atoms": "Si2–O10", "group": "OH", "length_ang": 1.708, "bond_order": 0.62, "charge": -0.85, "hydrogen_bonds_accepted": 1, "angle_from_the_leaving_atom": 77}, {"atoms": "Si2–O11", "group": "OH", "length_ang": 1.68, "bond_order": 0.67, "charge": -0.89, "hydrogen_bonds_accepted": 1, "angle_from_the_leaving_atom": 176}]}, {"point": "the products' complex", "molecules": "Si₃H₁₂N₃O₂F₂⁺ + 2 H₂O", "free_energy_at_25_C_kJ_per_mol": {"ωB97M-V": -55.7, "PBE0-D3(BJ)": -50.8, "r²SCAN-D4": -57.0, "LC-ωPBE-D3(BJ)": -56.1, "ωB97M-V in C-PCM": -61.9}, "energy_without_thermal_terms_by_ωB97M-V_kJ_per_mol": -144.9, "centre": "Si2", "centre's_charge": 1.97, "centre's_neighbours": [{"atoms": "Si2–N8", "group": "NH₃(Si), which leaves", "length_ang": 4.123, "bond_order": 0, "charge": -0.8, "hydrogen_bonds_accepted": 0}, {"atoms": "Si2–F1", "group": "F", "length_ang": 1.683, "bond_order": 0.55, "charge": -0.63, "hydrogen_bonds_accepted": 0}, {"atoms": "Si2–F3", "group": "F", "length_ang": 1.636, "bond_order": 0.59, "charge": -0.6, "hydrogen_bonds_accepted": 0}, {"atoms": "Si2–N4", "group": "NH₂(Si)", "length_ang": 1.96, "bond_order": 0.43, "charge": -0.95, "hydrogen_bonds_accepted": 0}, {"atoms": "Si2–O10", "group": "OH", "length_ang": 1.664, "bond_order": 0.69, "charge": -0.89, "hydrogen_bonds_accepted": 0}, {"atoms": "Si2–O11", "group": "OH", "length_ang": 1.663, "bond_order": 0.71, "charge": -0.88, "hydrogen_bonds_accepted": 1}]}], "barrier": {"at_25_C_kJ_per_mol": {"ωB97M-V": 58.4, "PBE0-D3(BJ)": 63.9, "r²SCAN-D4": 64.4, "LC-ωPBE-D3(BJ)": 60.3, "ωB97M-V in C-PCM": 62.0}, "range_over_the_methods_kJ_per_mol": 6.0, "that_range_as_percent_of_ωB97M-V's_barrier": 10, "by_ωB97M-V_it_runs": "from the separate reactants to saddle 3", "its_parts_by_ωB97M-V_kJ_per_mol": {"energy_in_a_vacuum": -29.7, "the_continuum": 11.2, "zero_point_energy": 13.5, "thermal_enthalpy": -7.7, "minus_T_times_entropy": 71.1}, "the_same_rise_by_the_structures'_B3LYP-D4_kJ_per_mol": 65.3}, "rates": [{"celsius": 25, "barrier_by_ωB97M-V_kJ_per_mol": 58.4, "log10_of_the_rate_per_second_with_1_mol_per_L_of_etchant": {"ωB97M-V": 2.6, "PBE0-D3(BJ)": 1.6, "r²SCAN-D4": 1.5, "LC-ωPBE-D3(BJ)": 2.2, "ωB97M-V in C-PCM": 1.9}, "log10_of_the_dilute_rate_constant_from_the_separate_reactants_by_ωB97M-V_L_per_mol_s": 2.6}, {"celsius": 80, "barrier_by_ωB97M-V_kJ_per_mol": 71.0, "log10_of_the_rate_per_second_with_1_mol_per_L_of_etchant": {"ωB97M-V": 2.4, "PBE0-D3(BJ)": 1.8, "r²SCAN-D4": 1.7, "LC-ωPBE-D3(BJ)": 2.3, "ωB97M-V in C-PCM": 2.0}}, {"celsius": 160, "barrier_by_ωB97M-V_kJ_per_mol": 89.2, "log10_of_the_rate_per_second_with_1_mol_per_L_of_etchant": {"ωB97M-V": 2.2, "PBE0-D3(BJ)": 2.0, "r²SCAN-D4": 2.0, "LC-ωPBE-D3(BJ)": 2.5, "ωB97M-V in C-PCM": 1.9}}], "another_path": {"mechanism": "associative: the centre takes a new group, and the bond breaks afterwards", "points": ["the reactants' complex", "saddle 1", "intermediate 1", "saddle 2", "intermediate 2", {"point": "saddle 8", "what": "Between the two ends of its descents, H13 moves from O11 to N4 and H24 moves from O10 to O11.", "unstable_mode_per_cm": "932i", "that_mode_mostly_changes": ["N4–H13", "O11–H13"], "free_energy_at_25_C_kJ_per_mol": {"ωB97M-V": 58.5, "PBE0-D3(BJ)": 53.9, "r²SCAN-D4": 48.2, "LC-ωPBE-D3(BJ)": 53.1, "ωB97M-V in C-PCM": 58.4}, "energy_without_thermal_terms_by_ωB97M-V_kJ_per_mol": -22.5, "centre": "Si2", "centre's_charge": 1.9, "centre's_neighbours": [{"atoms": "Si2–N8", "group": "NH(Si), which leaves", "length_ang": 1.737, "bond_order": 0.73, "charge": -1.18, "hydrogen_bonds_accepted": 0}, {"atoms": "Si2–F1", "group": "F", "length_ang": 1.748, "bond_order": 0.42, "charge": -0.63, "hydrogen_bonds_accepted": 0, "angle_from_the_leaving_atom": 88}, {"atoms": "Si2–F3", "group": "F", "length_ang": 1.691, "bond_order": 0.52, "charge": -0.64, "hydrogen_bonds_accepted": 0, "angle_from_the_leaving_atom": 94}, {"atoms": "Si2–N4", "group": "NH(Si)", "length_ang": 1.824, "bond_order": 0.57, "charge": -1.08, "hydrogen_bonds_accepted": 1, "angle_from_the_leaving_atom": 113}, {"atoms": "Si2–O12", "group": "OH", "length_ang": 1.667, "bond_order": 0.72, "charge": -0.86, "hydrogen_bonds_accepted": 1, "angle_from_the_leaving_atom": 126}], "other_changing_bonds": [{"atoms": "N4–H13", "length_ang": 1.319, "bond_order": 0.4}, {"atoms": "O10–H24", "length_ang": 1.542, "bond_order": 0.19}, {"atoms": "O11–H13", "length_ang": 1.202, "bond_order": 0.43}, {"atoms": "O11–H24", "length_ang": 1.028, "bond_order": 0.65}]}, "intermediate 4", "saddle 4", "intermediate 5", {"point": "held point 1", "what": "No lower saddle was found for this part, in which Si2–N8 breaks. In its place this is the structure relaxed with Si2–N8 held apart, from which DFT falls to the bonded side when it's let go.", "force_left_on_that_bond_eV_per_ang": 0.11, "free_energy_at_25_C_kJ_per_mol": {"ωB97M-V": 29.8, "PBE0-D3(BJ)": 30.0, "r²SCAN-D4": 22.6, "LC-ωPBE-D3(BJ)": 33.7, "ωB97M-V in C-PCM": 27.5}, "energy_without_thermal_terms_by_ωB97M-V_kJ_per_mol": -38.8, "centre": "Si2", "centre's_charge": 2.04, "centre's_neighbours": [{"atoms": "Si2–N8", "group": "NH₂(Si), which leaves", "length_ang": 3.416, "bond_order": 0, "charge": -1.03, "hydrogen_bonds_accepted": 0}, {"atoms": "Si2–F1", "group": "F", "length_ang": 1.593, "bond_order": 0.66, "charge": -0.57, "hydrogen_bonds_accepted": 0, "angle_from_the_leaving_atom": 169}, {"atoms": "Si2–F3", "group": "F", "length_ang": 1.59, "bond_order": 0.65, "charge": -0.56, "hydrogen_bonds_accepted": 0, "angle_from_the_leaving_atom": 66}, {"atoms": "Si2–N4", "group": "NH₂(Si)", "length_ang": 1.787, "bond_order": 0.62, "charge": -1.0, "hydrogen_bonds_accepted": 0, "angle_from_the_leaving_atom": 76}, {"atoms": "Si2–O10", "group": "OH", "length_ang": 1.575, "bond_order": 0.91, "charge": -0.92, "hydrogen_bonds_accepted": 0, "angle_from_the_leaving_atom": 80}], "other_imaginary_modes_counted_as_real_per_cm": ["75i"]}, "the products' complex"], "barrier_at_25_C_kJ_per_mol": {"ωB97M-V": 58.5, "PBE0-D3(BJ)": 63.9, "r²SCAN-D4": 64.4, "LC-ωPBE-D3(BJ)": 60.3, "ωB97M-V in C-PCM": 58.4}}, "a_third_path": {"mechanism": "associative: the centre takes a new group, and the bond breaks afterwards", "points": ["the reactants' complex", {"point": "saddle 9", "what": "Between the two ends of its descents, Si2–O12 forms.", "unstable_mode_per_cm": "48i", "that_mode_mostly_changes": ["Si2–O12"], "free_energy_at_25_C_kJ_per_mol": {"ωB97M-V": 67.5, "PBE0-D3(BJ)": 66.6, "r²SCAN-D4": 67.1, "LC-ωPBE-D3(BJ)": 68.7, "ωB97M-V in C-PCM": 64.5}, "energy_without_thermal_terms_by_ωB97M-V_kJ_per_mol": -1.3, "centre": "Si2", "centre's_charge": 1.99, "centre's_neighbours": [{"atoms": "Si2–N8", "group": "NH(Si), which leaves", "length_ang": 1.664, "bond_order": 0.89, "charge": -1.21, "hydrogen_bonds_accepted": 0}, {"atoms": "Si2–F1", "group": "F", "length_ang": 1.591, "bond_order": 0.67, "charge": -0.56, "hydrogen_bonds_accepted": 0, "angle_from_the_leaving_atom": 117}, {"atoms": "Si2–F3", "group": "F", "length_ang": 1.592, "bond_order": 0.67, "charge": -0.56, "hydrogen_bonds_accepted": 0, "angle_from_the_leaving_atom": 114}, {"atoms": "Si2–N4", "group": "NH₂(Si)", "length_ang": 1.79, "bond_order": 0.62, "charge": -0.99, "hydrogen_bonds_accepted": 0, "angle_from_the_leaving_atom": 108}, {"atoms": "Si2–O12", "group": "OH₂", "length_ang": 3.333, "bond_order": 0, "charge": -0.82, "hydrogen_bonds_accepted": 1, "angle_from_the_leaving_atom": 61}]}, {"point": "intermediate 8", "what": "an adduct", "molecules": "Si₃H₁₀N₃OF₂⁺ + 3 H₂O", "energy_without_thermal_terms_by_ωB97M-V_kJ_per_mol": -45.3, "note": "It's the same molecule as intermediate 9, but for its conformer and any protons away from the centre, with a like group named as the one that leaves. So no saddle need be crossed between them.", "centre": "Si2", "centre's_charge": 1.92, "centre's_neighbours": [{"atoms": "Si2–N8", "group": "NH(Si), which leaves", "length_ang": 1.716, "bond_order": 0.8, "charge": -1.2, "hydrogen_bonds_accepted": 0}, {"atoms": "Si2–F1", "group": "F", "length_ang": 1.68, "bond_order": 0.53, "charge": -0.63, "hydrogen_bonds_accepted": 0, "angle_from_the_leaving_atom": 93}, {"atoms": "Si2–F3", "group": "F", "length_ang": 1.637, "bond_order": 0.59, "charge": -0.59, "hydrogen_bonds_accepted": 0, "angle_from_the_leaving_atom": 123}, {"atoms": "Si2–N4", "group": "NH₂(Si)", "length_ang": 1.96, "bond_order": 0.45, "charge": -0.95, "hydrogen_bonds_accepted": 0, "angle_from_the_leaving_atom": 93}, {"atoms": "Si2–O10", "group": "OH₂", "length_ang": 1.719, "bond_order": 0.58, "charge": -0.74, "hydrogen_bonds_accepted": 0, "angle_from_the_leaving_atom": 122}], "imaginary_modes_counted_as_real_per_cm": ["82i"]}, {"point": "intermediate 9", "what": "an adduct", "molecules": "Si₃H₁₀N₃OF₂⁺ + 3 H₂O", "free_energy_at_25_C_kJ_per_mol": {"ωB97M-V": 23.2, "PBE0-D3(BJ)": 21.7, "r²SCAN-D4": 17.0, "LC-ωPBE-D3(BJ)": 19.8, "ωB97M-V in C-PCM": 24.5}, "energy_without_thermal_terms_by_ωB97M-V_kJ_per_mol": -48.1, "note": "It's the same molecule as intermediate 8, but for its conformer and any protons away from the centre, with a like group named as the one that leaves. So no saddle need be crossed between them.", "centre": "Si2", "centre's_charge": 1.92, "centre's_neighbours": [{"atoms": "Si2–N8", "group": "NH₂(Si), which leaves", "length_ang": 1.956, "bond_order": 0.46, "charge": -0.95, "hydrogen_bonds_accepted": 0}, {"atoms": "Si2–F1", "group": "F", "length_ang": 1.679, "bond_order": 0.54, "charge": -0.63, "hydrogen_bonds_accepted": 0, "angle_from_the_leaving_atom": 173}, {"atoms": "Si2–F3", "group": "F", "length_ang": 1.638, "bond_order": 0.59, "charge": -0.59, "hydrogen_bonds_accepted": 0, "angle_from_the_leaving_atom": 86}, {"atoms": "Si2–N4", "group": "NH(Si)", "length_ang": 1.714, "bond_order": 0.8, "charge": -1.2, "hydrogen_bonds_accepted": 0, "angle_from_the_leaving_atom": 93}, {"atoms": "Si2–O12", "group": "OH₂", "length_ang": 1.721, "bond_order": 0.58, "charge": -0.74, "hydrogen_bonds_accepted": 0, "angle_from_the_leaving_atom": 88}]}, {"point": "saddle 10", "what": "Between the two ends of its descents, H27 moves from O12 to O11.", "unstable_mode_per_cm": "483i", "that_mode_mostly_changes": ["O12–H27", "O11–H27"], "free_energy_at_25_C_kJ_per_mol": {"ωB97M-V": 27.8, "PBE0-D3(BJ)": 24.3, "r²SCAN-D4": 17.9, "LC-ωPBE-D3(BJ)": 25.1, "ωB97M-V in C-PCM": 30.2}, "energy_without_thermal_terms_by_ωB97M-V_kJ_per_mol": -45.2, "centre": "Si2", "centre's_charge": 1.92, "centre's_neighbours": [{"atoms": "Si2–N8", "group": "NH₂(Si), which leaves", "length_ang": 1.999, "bond_order": 0.42, "charge": -0.95, "hydrogen_bonds_accepted": 0}, {"atoms": "Si2–F1", "group": "F", "length_ang": 1.68, "bond_order": 0.53, "charge": -0.64, "hydrogen_bonds_accepted": 0, "angle_from_the_leaving_atom": 174}, {"atoms": "Si2–F3", "group": "F", "length_ang": 1.639, "bond_order": 0.59, "charge": -0.6, "hydrogen_bonds_accepted": 0, "angle_from_the_leaving_atom": 85}, {"atoms": "Si2–N4", "group": "NH(Si)", "length_ang": 1.717, "bond_order": 0.79, "charge": -1.2, "hydrogen_bonds_accepted": 0, "angle_from_the_leaving_atom": 93}, {"atoms": "Si2–O12", "group": "OH", "length_ang": 1.688, "bond_order": 0.64, "charge": -0.79, "hydrogen_bonds_accepted": 1, "angle_from_the_leaving_atom": 88}], "other_changing_bonds": [{"atoms": "O11–H27", "length_ang": 1.2, "bond_order": 0.42}, {"atoms": "O12–H27", "length_ang": 1.21, "bond_order": 0.4}]}, "intermediate 3", "intermediate 4", "saddle 4", "intermediate 5", "held point 1", "the products' complex"], "barrier_at_25_C_kJ_per_mol": {"ωB97M-V": 67.5, "PBE0-D3(BJ)": 66.6, "r²SCAN-D4": 67.1, "LC-ωPBE-D3(BJ)": 68.7, "ωB97M-V in C-PCM": 64.5}}, "net_reaction": {"about": "That bond's reaction with the neutral reagent, between separate molecules in the continuum with no explicit water, each at 1 mol/L but for water, which is pure. Against eight measured equilibria, ωB97M-V's net reactions are 28 kJ/mol (109%) too favourable for the four in which HF replaces a borate's OH, and 6 (47%) off on average for the rest.", "smiles": "F[Si]1(F)N[SiH2]N[SiH2]N1 + O >> N[SiH2]N[SiH2]N[Si](O)(F)F", "free_energy_at_25_C_kJ_per_mol": {"ωB97M-V": -27.5, "PBE0-D3(BJ)": -31.9, "r²SCAN-D4": -37.4, "LC-ωPBE-D3(BJ)": -24.6, "CCSD(T)": -24.8, "ωB97M-V in C-PCM": -32.3}, "energy_without_thermal_terms_by_ωB97M-V_kJ_per_mol": -66.2}, "other_saddles_or_held_points": {"about": "These are the structures' own B3LYP-D4 energies, with no thermal terms, above the reactants' complex. None is on the paths above.", "list": [{"between": ["intermediate 5", "intermediate 3"], "is_a_saddle": true, "energy_kJ_per_mol": -8.1, "changing_bonds_ang": ["N–H 1.30", "O–H 1.23"]}, {"between": ["the products' complex", "intermediate 3"], "is_a_saddle": true, "energy_kJ_per_mol": 0.1, "changing_bonds_ang": ["Si–N 2.56"]}, {"between": ["the reactants' complex", "intermediate 9"], "is_a_saddle": true, "energy_kJ_per_mol": 42.4, "changing_bonds_ang": ["Si–O 2.41"]}]}, "starts_in_the_search": 8949, "series": ["SiF₂ in a ring of NH and SiH₂, in which what changes is the ring's size", "SiF₂–NH in the ring SiF₂NH(SiH₂NH)₂ with each etchant"], "structures_ang": {"the separate cluster": ["F -2.039 1.115 1.892", "Si -0.765 0.181 1.550", "F -0.505 -0.470 3.004", "N 0.544 1.108 1.037", "Si 1.443 1.020 -0.452", "N 0.535 0.011 -1.515", "Si -0.592 -1.253 -1.204", "N -1.136 -1.027 0.433", "H 0.889 1.803 1.705", "H 1.594 2.366 -1.055", "H 2.806 0.498 -0.174", "H 0.693 0.199 -2.508", "H -0.015 -2.618 -1.315", "H -1.705 -1.165 -2.182", "H -1.747 -1.770 0.783"], "the reactants' complex": ["F -1.351 -2.133 -0.795", "Si 0.134 -1.716 -1.277", "F 0.394 -2.827 -2.411", "N 1.194 -1.810 0.024", "Si 2.468 -0.726 0.498", "N 2.013 0.832 -0.135", "Si 1.229 1.180 -1.647", "N 0.162 -0.171 -1.979", "O -2.490 0.988 -1.062", "O -2.135 0.860 1.479", "O -2.179 -1.674 1.980", "O 0.205 1.765 1.941", "H 1.111 -2.648 0.607", "H 2.543 -0.677 1.974", "H 3.784 -1.161 -0.031", "H 2.688 1.564 0.116", "H 2.184 1.329 -2.771", "H 0.449 2.431 -1.518", "H -0.180 -0.160 -2.947", "H -2.561 1.900 -1.388", "H 0.810 1.484 1.213", "H -1.655 0.642 -1.441", "H -2.297 0.938 0.470", "H -2.134 -0.135 1.712", "H -1.515 -1.952 2.631", "H -1.909 -2.095 1.145", "H -1.194 1.236 1.669", "H 0.234 2.735 1.943"], "saddle 1": ["F 2.783 -0.787 -1.124", "Si 2.162 0.501 -0.380", "F 3.557 1.363 -0.382", "N 1.121 1.662 -1.083", "Si -0.575 1.765 -0.822", "N -0.909 1.299 0.940", "Si 0.570 1.194 2.050", "N 1.764 0.257 1.268", "O 0.043 -1.597 -3.337", "O -0.249 -2.611 1.120", "O -2.502 -1.043 1.344", "O 0.246 -0.733 -0.764", "H -3.165 -1.208 0.654", "H -1.504 1.003 -1.664", "H -0.922 3.201 -0.856", "H -1.448 0.401 0.993", "H 0.927 2.614 2.212", "H 0.115 0.558 3.296", "H 2.029 -0.622 1.718", "H 0.869 -1.423 -3.816", "H -1.552 2.000 1.339", "H -0.628 -1.086 -3.818", "H -1.125 -2.201 1.301", "H -0.444 -3.510 0.816", "H -3.009 -0.961 2.167", "H 0.158 -1.085 -1.684", "H 0.119 -1.490 -0.138", "H 1.569 2.540 -1.351"], "intermediate 1": ["F 0.395 -0.878 -2.459", "Si 0.274 -0.252 -0.911", "F -0.019 0.439 0.688", "N 0.847 -1.680 -0.097", "Si 1.685 -1.501 1.376", "N 2.835 -0.025 1.228", "Si 2.381 1.493 0.221", "N 1.473 0.990 -1.130", "O -1.401 0.027 -1.210", "O -2.548 -0.489 -3.437", "O -1.917 0.485 2.687", "O -3.154 0.948 0.329", "H 1.137 -2.459 -0.687", "H 2.604 -2.634 1.594", "H 0.896 -1.198 2.578", "H 3.085 0.286 2.180", "H 1.725 2.370 1.200", "H 3.689 2.027 -0.201", "H -2.497 -1.428 -3.682", "H -2.109 0.413 -0.534", "H 1.957 1.008 -2.028", "H 3.724 -0.379 0.842", "H -3.499 -0.294 -3.389", "H -3.970 0.430 0.236", "H -1.090 0.451 2.167", "H -1.840 -0.205 -2.107", "H -1.812 1.244 3.282", "H -2.850 0.811 1.265"], "saddle 2": ["F 0.398 -0.628 -2.536", "Si 0.229 -0.287 -0.896", "F -0.028 0.081 0.835", "N 0.965 -1.770 -0.345", "Si 1.803 -1.760 1.136", "N 2.804 -0.177 1.256", "Si 2.199 1.433 0.503", "N 1.312 1.083 -0.907", "O -1.448 -0.121 -1.085", "O -2.613 -0.374 -3.439", "O -1.771 1.407 2.441", "O -3.193 0.499 0.461", "H 1.324 -2.400 -1.063", "H 2.840 -2.811 1.146", "H 1.021 -1.772 2.379", "H 3.017 -0.005 2.252", "H 1.498 2.090 1.615", "H 3.450 2.140 0.164", "H -1.849 -0.243 -1.997", "H -2.322 0.176 -0.271", "H 1.768 1.300 -1.793", "H 3.726 -0.377 0.838", "H -2.494 -1.250 -3.840", "H -3.680 -0.292 0.748", "H -0.962 1.064 2.008", "H -3.574 -0.271 -3.353", "H -1.667 2.372 2.456", "H -2.754 0.895 1.285"], "intermediate 2": ["F 0.257 0.003 -0.920", "Si 1.211 0.483 0.520", "F 2.116 0.904 1.881", "N -0.329 0.441 1.381", "Si -1.733 0.922 0.521", "N -1.343 2.370 -0.597", "Si 0.343 2.578 -1.398", "N 1.519 1.974 -0.328", "O -0.554 -2.348 -2.040", "O 0.737 -3.122 0.034", "O -0.865 -2.399 1.888", "O 2.105 -0.928 0.281", "H -0.696 -1.427 1.829", "H -2.730 1.480 1.454", "H -2.326 -0.076 -0.377", "H -2.058 2.391 -1.342", "H 0.190 1.930 -2.708", "H 0.471 4.042 -1.533", "H 2.089 2.668 0.156", "H -0.151 -2.554 -2.898", "H -1.525 3.229 -0.056", "H 0.212 -2.952 -0.832", "H 1.367 -2.324 0.099", "H 0.073 -2.955 0.806", "H -0.603 -2.655 2.786", "H 2.833 -1.043 0.911", "H -0.326 -1.412 -1.857", "H -0.286 0.782 2.343"], "saddle 3": ["F -0.804 0.989 1.454", "Si -0.808 0.621 -0.221", "F -0.742 0.156 -1.898", "N -2.469 0.116 -0.196", "Si -2.993 -1.119 -1.238", "N -1.724 -2.504 -1.118", "Si 0.092 -2.183 -0.934", "N 0.360 -0.753 0.049", "O 2.673 0.121 -0.446", "O 1.128 2.354 2.858", "O 3.211 2.057 1.155", "O -0.225 2.114 -0.637", "H 4.000 1.874 1.689", "H -4.223 -1.753 -0.728", "H -3.070 -0.839 -2.677", "H -2.010 -3.094 -0.319", "H 0.580 -3.363 -0.202", "H 0.636 -2.074 -2.289", "H 0.383 1.901 2.412", "H 2.704 0.485 -1.347", "H -1.848 -3.126 -1.935", "H 0.444 -0.987 1.045", "H 0.839 3.274 2.960", "H 2.471 2.191 1.806", "H 2.893 0.892 0.195", "H -0.085 2.724 0.102", "H 1.563 -0.288 -0.227", "H -2.974 0.214 0.686"], "intermediate 3": ["F -2.828 -1.356 -1.273", "Si -1.954 -0.210 -0.485", "F -3.383 0.521 0.049", "N -1.390 -0.505 1.113", "Si 0.046 -1.008 1.933", "N 0.802 -2.190 0.925", "Si 0.201 -2.642 -0.609", "N -0.379 -1.089 -1.323", "O 2.334 0.317 -1.090", "O 0.745 2.337 -0.869", "O -1.519 1.154 -1.379", "O 0.688 3.062 1.588", "H -2.101 -0.216 1.788", "H 1.009 0.099 2.181", "H -0.366 -1.534 3.258", "H 1.745 -2.495 1.169", "H 1.282 -3.200 -1.446", "H -0.976 -3.532 -0.601", "H -0.641 -1.215 -2.308", "H 1.439 1.594 -0.940", "H 3.058 0.409 -1.731", "H 2.754 0.034 -0.261", "H 0.702 2.630 0.116", "H 0.434 -0.454 -1.350", "H -2.187 1.859 -1.356", "H -0.146 1.907 -1.098", "H 0.796 2.279 2.153", "H -0.167 3.443 1.848"], "intermediate 4": ["F 2.961 -1.280 -1.187", "Si 1.464 -1.259 -0.422", "F 1.042 -2.689 -1.091", "N -0.284 -1.383 0.570", "Si -1.837 -1.561 -0.320", "N -1.831 -0.205 -1.385", "Si -0.456 0.352 -2.296", "N 0.924 0.203 -1.224", "O 2.141 -1.218 1.101", "O 0.503 2.074 0.793", "O -2.057 1.999 0.676", "O 1.323 0.796 2.831", "H -0.168 -2.179 1.210", "H -2.965 -1.466 0.627", "H -1.796 -2.890 -0.960", "H -2.730 -0.030 -1.846", "H -0.639 1.774 -2.653", "H -0.253 -0.442 -3.532", "H 1.734 0.632 -1.686", "H 3.111 -1.222 1.106", "H -2.481 2.812 0.357", "H -0.524 2.122 0.819", "H 0.833 1.619 1.667", "H 0.714 1.428 0.041", "H -0.340 -0.564 1.191", "H -2.158 1.348 -0.052", "H 2.064 1.213 3.300", "H 1.705 0.015 2.365"], "saddle 4": ["F 2.720 -1.591 0.036", "Si 1.051 -1.403 0.124", "F 1.142 -1.167 1.737", "N -0.906 -1.238 0.368", "Si -2.029 -1.333 -1.039", "N -1.354 -0.259 -2.193", "Si 0.291 0.152 -2.468", "N 1.087 0.088 -0.869", "O 0.721 -2.856 -0.588", "O 0.385 2.088 0.488", "O -1.875 1.270 1.644", "O 2.312 2.146 2.308", "H -1.144 -1.993 1.025", "H -3.363 -0.856 -0.623", "H -2.084 -2.754 -1.428", "H -2.023 0.172 -2.835", "H 0.396 1.530 -2.987", "H 1.015 -0.786 -3.356", "H 2.078 0.322 -1.016", "H 1.494 -3.358 -0.889", "H -1.936 1.367 2.608", "H -0.474 1.873 0.946", "H 1.082 2.163 1.207", "H 0.688 1.117 -0.165", "H -1.122 -0.371 0.893", "H -2.711 1.620 1.296", "H 2.356 1.276 2.738", "H 2.206 2.778 3.037"], "intermediate 5": ["F 0.494 -2.433 -1.347", "Si 0.202 -1.780 0.121", "F -0.334 -3.250 0.696", "N -1.498 -1.097 0.289", "Si -2.501 -0.906 -1.229", "N -1.633 0.243 -2.152", "Si 0.064 0.456 -2.319", "N 0.760 -0.063 -0.733", "O 1.281 -1.601 1.322", "O -1.629 1.363 1.491", "O 2.994 0.472 1.740", "O 0.936 2.213 1.189", "H -2.007 -1.719 0.934", "H -3.821 -0.390 -0.835", "H -2.570 -2.268 -1.790", "H -2.209 0.931 -2.644", "H 0.369 1.883 -2.535", "H 0.715 -0.392 -3.334", "H 1.777 -0.162 -0.862", "H 1.892 -0.830 1.410", "H 3.403 0.425 2.619", "H -1.866 1.300 2.429", "H -0.718 1.742 1.473", "H 0.675 0.721 -0.058", "H -1.495 -0.149 0.778", "H 3.738 0.527 1.117", "H 1.750 1.736 1.471", "H 1.232 3.029 0.759"], "saddle 5": ["F -0.458 -1.976 1.130", "Si -0.588 -0.337 1.107", "F -0.785 -0.338 2.759", "N -0.593 -0.521 -0.822", "Si 0.508 -1.731 -1.606", "N 2.038 -1.508 -0.856", "Si 2.446 -1.002 0.728", "N 1.159 0.228 1.148", "O 1.492 2.224 -0.730", "O -3.092 -1.500 0.244", "O -1.611 0.953 0.894", "O -1.127 2.983 -0.978", "H -0.485 0.401 -1.264", "H 0.612 -1.402 -3.040", "H -0.133 -3.040 -1.399", "H 2.838 -1.608 -1.487", "H 2.358 -2.020 1.789", "H 3.744 -0.306 0.731", "H -1.979 1.328 1.710", "H 2.051 2.959 -0.437", "H -1.432 2.355 -0.288", "H 1.349 0.616 2.083", "H -3.944 -1.041 0.306", "H -3.310 -2.442 0.304", "H -1.574 -0.794 -1.000", "H 0.590 2.613 -0.858", "H -1.360 3.863 -0.646", "H 1.286 1.045 0.477"], "intermediate 6": ["F 0.287 -0.015 2.603", "Si 0.314 -0.202 0.936", "F 1.795 -0.990 0.982", "N 0.316 -0.483 -1.019", "Si -1.285 -0.427 -1.867", "N -2.300 -1.549 -1.056", "Si -2.302 -2.003 0.600", "N -0.574 -1.943 1.139", "O 3.799 1.427 0.315", "O 1.219 1.367 0.716", "O -1.185 0.577 0.684", "O 0.132 3.279 -0.688", "H 0.943 0.227 -1.420", "H -1.703 0.983 -1.922", "H -1.068 -0.932 -3.241", "H -2.785 -2.203 -1.674", "H -3.071 -1.176 1.544", "H -2.751 -3.409 0.682", "H -0.505 -2.172 2.139", "H 4.233 0.605 0.597", "H -1.612 0.941 1.471", "H -0.032 -2.681 0.672", "H 0.796 2.109 0.175", "H 2.219 1.367 0.574", "H 0.788 -1.372 -1.229", "H 4.227 2.125 0.836", "H 0.738 3.612 -1.369", "H -0.631 2.935 -1.181"], "saddle 6": ["F 0.102 0.083 2.789", "Si 0.497 -0.397 1.219", "F 1.426 -1.701 1.777", "N 0.781 -1.093 -0.622", "Si -0.439 -0.805 -1.923", "N -1.944 -1.345 -1.303", "Si -2.512 -1.362 0.317", "N -1.063 -1.665 1.339", "O 2.474 2.237 -0.826", "O 1.903 0.614 1.085", "O -0.561 0.796 0.502", "O 0.151 2.872 -0.881", "H 1.683 -0.695 -0.910", "H -0.332 0.617 -2.283", "H -0.080 -1.648 -3.083", "H -2.513 -1.881 -1.961", "H -3.133 -0.128 0.829", "H -3.451 -2.495 0.466", "H -1.321 -1.650 2.334", "H 1.305 2.672 -0.903", "H -1.132 1.220 1.160", "H -0.717 -2.620 1.183", "H 2.357 1.578 -0.055", "H 2.686 0.222 1.499", "H 0.968 -2.100 -0.543", "H 3.072 2.937 -0.515", "H -0.186 2.072 -0.343", "H -0.021 3.665 -0.345"], "intermediate 7": ["F 0.065 0.090 2.803", "Si 0.487 -0.379 1.237", "F 1.411 -1.683 1.797", "N 0.786 -1.063 -0.606", "Si -0.422 -0.793 -1.923", "N -1.926 -1.354 -1.320", "Si -2.516 -1.372 0.291", "N -1.073 -1.651 1.331", "O 2.516 2.161 -0.945", "O 1.874 0.645 1.114", "O -0.581 0.823 0.517", "O 0.139 2.856 -0.783", "H 1.685 -0.651 -0.886", "H -0.333 0.632 -2.274", "H -0.036 -1.627 -3.081", "H -2.485 -1.889 -1.988", "H -3.152 -0.139 0.789", "H -3.443 -2.514 0.438", "H -1.344 -1.637 2.322", "H 1.180 2.684 -0.916", "H -1.185 1.212 1.168", "H -0.716 -2.603 1.181", "H 2.407 1.562 -0.147", "H 2.650 0.275 1.558", "H 0.987 -2.068 -0.527", "H 3.175 2.828 -0.698", "H -0.182 2.017 -0.236", "H 0.035 3.639 -0.214"], "saddle 7": ["F -0.685 2.576 0.554", "Si 0.158 1.229 0.042", "F 1.283 1.460 1.230", "N 1.018 -0.481 -0.267", "Si 0.609 -1.960 0.716", "N 0.965 -1.704 2.364", "Si 0.212 -0.549 3.415", "N -0.939 0.257 2.400", "O 0.583 0.550 -3.687", "O -1.276 0.476 -0.500", "O 0.885 1.878 -1.327", "O -1.409 -0.632 -2.785", "H 2.029 -0.312 -0.199", "H 1.465 -3.044 0.195", "H -0.813 -2.201 0.418", "H 1.652 -2.340 2.772", "H -0.384 -1.267 4.573", "H 1.156 0.463 3.939", "H 0.770 2.832 -1.448", "H 0.772 1.124 -2.898", "H -1.432 -0.208 -1.840", "H -1.173 1.215 2.661", "H -2.082 0.983 -0.319", "H -1.808 -0.236 2.190", "H 0.867 -0.722 -1.257", "H 0.407 1.155 -4.425", "H -0.595 -0.146 -3.276", "H -2.236 -0.397 -3.243"], "the products' complex": ["F -2.530 -1.995 1.808", "Si -1.431 -1.706 0.567", "F -2.240 -2.709 -0.440", "N -0.206 -1.378 -0.927", "Si -0.821 -0.290 -2.246", "N -0.287 1.316 -1.951", "Si -0.710 2.505 -0.801", "N 0.111 2.111 0.795", "O 2.552 0.951 0.222", "O -1.761 -0.076 0.500", "O -0.138 -2.328 1.407", "O 2.529 -1.543 1.346", "H 0.077 -2.288 -1.312", "H -0.195 -0.758 -3.497", "H -2.285 -0.423 -2.273", "H 0.527 1.576 -2.516", "H -0.126 3.801 -1.185", "H -2.146 2.569 -0.500", "H 0.171 2.909 1.441", "H 2.572 0.056 0.648", "H 3.352 1.400 0.535", "H -0.404 1.355 1.271", "H -2.486 0.229 1.066", "H -0.350 -2.664 2.292", "H 0.666 -0.971 -0.564", "H 1.091 1.741 0.638", "H 1.596 -1.848 1.425", "H 2.874 -1.545 2.252"], "saddle 8": ["F 0.588 0.035 -0.893", "Si 0.898 0.949 0.565", "F 1.117 1.782 2.020", "N -0.792 0.454 1.039", "Si -1.951 0.372 -0.278", "N -1.679 1.770 -1.461", "Si 0.033 2.445 -1.855", "N 0.930 2.384 -0.413", "O 2.581 -2.556 -0.191", "O 0.101 -3.482 0.313", "O -0.613 -1.813 2.129", "O 2.180 -0.072 0.867", "H -0.722 -0.737 1.602", "H -3.297 0.633 0.258", "H -1.872 -0.866 -1.056", "H -2.135 1.511 -2.353", "H 0.477 1.632 -2.994", "H -0.243 3.840 -2.244", "H 1.094 3.271 0.063", "H 2.819 -2.471 -1.127", "H -2.241 2.568 -1.125", "H 1.014 -3.181 0.049", "H -0.446 -3.376 -0.481", "H -0.365 -2.505 1.410", "H -1.471 -2.075 2.504", "H 2.653 0.092 1.696", "H 2.482 -1.630 0.138", "H -1.139 1.027 1.818"], "held point 1": ["F 0.584 -0.229 3.823", "Si 0.297 -0.407 2.266", "F -1.115 -1.135 2.211", "N 0.059 1.258 1.661", "Si -1.658 1.956 1.404", "N -2.161 1.621 -0.180", "Si -2.381 0.088 -0.982", "N -0.927 -0.816 -0.897", "O 1.403 1.564 -0.679", "O 1.488 -1.194 1.598", "O 2.420 -1.004 -0.780", "O 1.396 -2.721 -2.588", "H 0.553 1.895 2.310", "H -1.483 3.401 1.622", "H -2.446 1.286 2.451", "H -2.186 2.435 -0.798", "H -3.402 -0.733 -0.291", "H -2.842 0.454 -2.344", "H -0.100 -0.521 -1.411", "H 1.850 0.698 -0.830", "H 3.382 -1.123 -0.798", "H -0.966 -1.832 -0.829", "H 0.945 -3.464 -2.156", "H 1.829 -1.146 0.637", "H 0.594 1.385 0.733", "H 2.118 2.214 -0.598", "H 2.046 -1.643 -1.446", "H 0.702 -2.286 -3.109"], "saddle 9": ["F 2.148 0.035 -0.135", "Si 1.132 0.210 1.076", "F 2.038 0.747 2.270", "N 0.628 -1.446 1.530", "Si -0.981 -1.599 2.452", "N -2.100 -0.812 1.439", "Si -1.942 0.752 0.711", "N -0.236 1.116 0.793", "O 0.326 -2.625 -0.887", "O 1.397 1.905 -2.590", "O -0.148 -0.477 -2.574", "O 1.471 3.272 -0.196", "H 1.387 -1.924 2.044", "H -0.690 -0.924 3.729", "H -1.257 -3.036 2.580", "H -2.890 -1.378 1.120", "H -2.656 1.833 1.425", "H -2.442 0.676 -0.681", "H 0.013 2.095 0.579", "H 0.516 -1.996 0.609", "H 0.114 -1.902 -1.527", "H -0.431 -3.231 -0.923", "H 1.037 2.424 -3.324", "H -1.073 -0.202 -2.463", "H -0.100 -0.791 -3.492", "H 0.847 1.090 -2.562", "H 2.397 3.373 0.066", "H 1.496 2.814 -1.071"], "intermediate 8": ["F 0.585 -0.854 -2.741", "Si 0.406 0.088 -1.361", "F 1.845 0.818 -1.639", "N 0.368 1.089 0.324", "Si -1.197 1.218 1.233", "N -2.183 2.169 0.216", "Si -2.213 2.005 -1.504", "N -1.086 0.747 -1.895", "O 0.607 -3.688 -1.446", "O 0.487 -1.352 -0.428", "O 0.936 -1.871 1.931", "O 2.331 0.355 2.476", "H 0.664 2.046 0.088", "H -1.632 -0.178 1.429", "H -0.955 1.892 2.522", "H -2.653 2.975 0.631", "H -1.875 3.314 -2.120", "H -3.532 1.585 -2.038", "H -1.361 0.298 -2.772", "H -0.223 -3.945 -1.882", "H 1.466 -1.113 2.294", "H 1.286 -3.770 -2.136", "H 0.530 -2.262 -0.907", "H 0.647 -1.532 0.628", "H 1.126 0.758 0.949", "H 0.132 -1.927 2.473", "H 3.294 0.285 2.372", "H 2.198 0.848 3.301"], "intermediate 9": ["F -0.725 -1.647 2.378", "Si -0.006 -1.137 0.949", "F 1.135 -2.304 1.085", "N -1.433 -1.365 0.028", "Si -2.043 -1.055 -1.565", "N -0.700 -1.220 -2.640", "Si 0.902 -1.490 -2.114", "N 1.021 -0.509 -0.593", "O 1.319 2.487 0.906", "O 0.284 2.191 -1.573", "O -0.314 0.966 4.094", "O 0.393 0.343 1.732", "H -2.167 -1.765 0.617", "H -2.626 0.304 -1.717", "H -3.124 -2.039 -1.816", "H -0.830 -0.931 -3.611", "H 1.875 -0.971 -3.095", "H 1.228 -2.873 -1.718", "H 0.756 0.458 -0.862", "H 1.005 2.559 -0.031", "H 2.001 -0.441 -0.290", "H 2.289 2.494 0.864", "H 0.712 2.492 -2.390", "H -0.659 2.392 -1.688", "H -1.274 0.909 4.231", "H 0.071 0.388 4.774", "H 0.078 0.526 2.698", "H 0.833 1.237 1.346"], "saddle 10": ["F -0.430 -2.182 1.627", "Si 0.117 -1.414 0.236", "F 1.470 -2.339 0.221", "N -1.256 -1.874 -0.686", "Si -2.006 -1.546 -2.212", "N -0.723 -1.294 -3.344", "Si 0.929 -1.313 -2.915", "N 0.959 -0.469 -1.311", "O 0.941 2.423 0.462", "O 0.339 3.140 3.108", "O -0.283 0.568 3.381", "O 0.246 0.032 1.098", "H -1.858 -2.480 -0.123", "H -2.880 -0.344 -2.198", "H -2.858 -2.716 -2.537", "H -0.965 -0.937 -4.270", "H 1.733 -0.550 -3.889", "H 1.518 -2.640 -2.656", "H 0.536 0.460 -1.439", "H 1.882 2.541 0.259", "H 1.928 -0.276 -1.024", "H 0.813 2.815 1.356", "H 1.056 3.456 3.682", "H -0.377 3.787 3.217", "H -0.109 1.557 3.388", "H -1.227 0.445 3.581", "H -0.058 0.223 2.254", "H 0.562 0.928 0.736"]}, "run_times": ["search by a learned potential (OrbMol-v2) plus a model of solvation (28 atoms): 676 s on 32 vCPUs (AMD EPYC).", "convergence of saddles, with the descents to their ends, by B3LYP-D4 in C-PCM water, in PySCF, 16 runs (28 atoms): 313 to 953 s each on 8 vCPUs (AMD EPYC, Intel Xeon).", "relaxation of the lowest candidates by B3LYP-D4 in C-PCM water, in PySCF, 21 runs (15 to 28 atoms): 40 to 550 s each on 8 vCPUs (AMD EPYC, Intel Xeon).", "vibrations by B3LYP-D4 in C-PCM water, in PySCF, 22 runs (28 atoms): 428 to 1,046 s each on 32 vCPUs (AMD EPYC, Intel Xeon).", "def2-TZVPD single points in PySCF, in four functionals in SMD water, and in ωB97M-V also in C-PCM and a vacuum, 31 runs (3 to 28 atoms): 18 to 1,395 s each on 4 vCPUs (AMD EPYC, Intel Xeon).", "search by a learned potential (OrbMol-v2) plus a model of solvation, 6 runs (13 to 28 atoms): 116 to 969 s each on 16 vCPUs (AMD EPYC, Intel Xeon).", "relaxed scan of a bond by B3LYP-D4 in C-PCM water, in PySCF (28 atoms): 640 s on 8 vCPUs (AMD EPYC).", "vibrations by B3LYP-D4 in C-PCM water, in PySCF, 3 runs (15 to 18 atoms): 188 to 400 s each on 16 vCPUs (AMD EPYC, Intel Xeon).", "relaxation of the lowest candidates by B3LYP-D4 in C-PCM water, in PySCF, 2 runs (3 to 13 atoms): 17 to 107 s each on 4 vCPUs (AMD EPYC).", "vibrations by B3LYP-D4 in C-PCM water, in PySCF, 2 runs (3 to 13 atoms): 7 to 149 s each on 4 vCPUs (AMD EPYC, Intel Xeon).", "search by a learned potential (OrbMol-v2) plus a model of solvation (3 atoms): 10 s on 4 vCPUs (AMD EPYC)."]}